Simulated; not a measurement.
{"formula": "Rb2LiYAt6", "space_group": "Fm-3m", "property": "band gap", "method": {"name": "HSE06, without phonons or spin–orbit coupling, but for the values that name the coupling", "program": "dft", "known_error": "We have no test against measurement on compounds of At, and in our tests on ten ionic halides to which it gave 4 to 6 eV, HSE06 was 1.1 to 2.6 eV narrower than the measured band gap."}, "notes": ["The change that spin–orbit coupling makes to the gap is from HSE06 made self-consistent with it.", "The remaining notes are on the crystal's structure and ground state.", "Nearly all the compounds of At from which the hull is built are copies of like elements' compounds, so a missing competing phase is likelier than usual.", "Spin–orbit coupling, left out unless a result names it, is strong in At. In our r²SCAN tests it raised four astatides' formation energies by 0.2 eV per At atom, lowered KAtF₄'s by as much, and narrowed the astatides' gaps by up to 0.9 eV."], "structure": {"cell": {"a": 12.141}, "sites": [["Rb", "8c", 0.25, 0.25, 0.25], ["Li", "4a", 0, 0, 0], ["Y", "4b", 0.5, 0.5, 0.5], ["At", "24e", 0.2464, 0, 0]], "relaxed_in": "r²SCAN+rVV10", "starting_structure": "a guess, made by putting other elements into another crystal's structure, with its cell estimated from like compounds, by learned potentials and a fit to DFT's volumes"}, "values": {"band_gap_eV": 3.38, "gap_type": "direct", "valence_top_at": "Γ", "conduction_bottom_at": "Γ", "least_direct_gap_eV": 3.38, "band_gap_with_spin_orbit_eV": 2.69, "least_direct_gap_with_spin_orbit_eV": 2.69}, "ground_state": {"method": "r²SCAN+rVV10", "program": "dft", "energy_above_hull_meV_per_atom": 42, "band_gap_eV": 2.96, "band_gap_with_spin_orbit_eV": 2.37, "magnetic_order": "none"}, "run_times": {"this_property": ["HSE06 single point with band energies (10 atoms, 3×3×3 k-mesh, bands at 3 k-points): 36 s on 16 vCPUs (Intel Xeon).", "HSE06 single point (10 atoms, 2×2×2 k-mesh): 15 s on 16 vCPUs (Intel Xeon).", "HSE06+SOC single point (10 atoms, 2×2×2 k-mesh): 3.0 min on 16 vCPUs (Intel Xeon).", "Together these used 62 vCPU-minutes."]}}